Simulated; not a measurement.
{"formula": "RhPS4", "space_group": "P-1", "property": "Seebeck coefficient against doping and temperature", "of": {"carriers": "holes"}, "method": {"name": "Boltzmann equation at a constant relaxation time, on r²SCAN's bands with spin–orbit coupling and without rVV10", "program": "The DFT code and BoltzTraP2 26.3.1", "known_error": "In our only tests with gaps over 1 eV in r²SCAN, on three oxides and TiCoSb, whose gaps reach 2.2 eV, it fell short of all 14 measured coefficients, typically by a third."}, "notes": ["BoltzTraP2 interpolated the bands from 546 k-points that symmetry leaves distinct, and misses further points near the edges by about 1 meV.", "Each mass is that of one parabolic band with as many holes and the same conductivity or Seebeck coefficient. Those are of the holes alone, and count the undoped crystal's own among them.", "While one sign of carrier conducts, the coefficient depends on how the relaxation time changes with energy, and not on its length. The second set of values has scattering in proportion to the density of states, which in doped crystals missed measurements by more, nearly always falling short, and sometimes had the wrong sign.", "Doping only moves the Fermi level in the static crystal's bands, which is crude at 10²¹ per cm³. Phonon drag and polarons are left out, and whether the crystal can be so doped or so heated isn't calculated.", "The remaining notes are on the crystal's structure and ground state.", "The gap in r²SCAN+rVV10 is typically 20 to 30% too narrow, by our tests."], "caution": "Some of these results are doubtful; see the notes after them.", "structure": {"cell": {"a": 5.853, "b": 6.547, "c": 6.853, "alpha": 94.74, "beta": 100.21, "gamma": 89.03}, "sites": [["Rh", "2i", 0.2281, 0.3879, 0.3859], ["P", "2i", 0.2944, 0.7308, 0.7339], ["S", "2i", 0.0581, 0.7283, 0.912], ["S", "2i", 0.0698, 0.7214, 0.457], ["S", "2i", 0.4329, 0.0853, 0.2534], ["S", "2i", 0.4613, 0.4455, 0.711]], "relaxed_in": "r²SCAN+rVV10", "starting_structure": "a calculated one from the Open Quantum Materials Database"}, "values": {"net_doping_per_cm3": [1e+18, 1e+19, 1e+20, 1e+21], "seebeck_coefficient_microvolt_per_K": {"300 K": [682, 484, 289, 114], "600 K": [757, 559, 361, 167], "900 K": [739, 589, 391, 193]}, "seebeck_coefficient_with_scattering_by_density_of_states_microvolt_per_K": {"300 K": [616, 419, 231, 88], "600 K": [726, 528, 332, 153], "900 K": [702, 572, 375, 183]}, "seebeck_coefficient_by_axis_microvolt_per_K": {"best conducting": {"300 K": [688, 490, 295, 119], "600 K": [762, 563, 366, 170], "900 K": [767, 590, 392, 192]}, "second": {"300 K": [648, 450, 254, 76], "600 K": [718, 520, 322, 130], "900 K": [586, 567, 372, 182]}, "third": {"300 K": [660, 462, 268, 92], "600 K": [746, 548, 351, 167], "900 K": [456, 607, 415, 228]}}, "conductivity_over_relaxation_time_1e18_per_ohm_m_s": {"300 K": [0.017, 0.17, 1.7, 15], "600 K": [0.014, 0.14, 1.4, 13], "900 K": [0.013, 0.12, 1.2, 11]}, "conductivity_over_relaxation_time_by_axis_1e18_per_ohm_m_s": {"best conducting": {"300 K": [0.043, 0.43, 4.2, 38], "600 K": [0.037, 0.37, 3.7, 35], "900 K": [0.034, 0.33, 3.2, 31]}, "second": {"300 K": [0.0066, 0.066, 0.62, 4.2], "600 K": [0.004, 0.039, 0.38, 3.0], "900 K": [0.0033, 0.029, 0.29, 2.5]}, "third": {"300 K": [0.0019, 0.019, 0.18, 1.3], "600 K": [0.0013, 0.013, 0.13, 1.1], "900 K": [0.0015, 0.012, 0.12, 1.1]}}, "undoped_seebeck_coefficient_microvolt_per_K": {"900 K": 7}, "undoped_seebeck_coefficient_with_scattering_by_density_of_states_microvolt_per_K": {"900 K": -149}, "undoped_seebeck_coefficient_by_axis_microvolt_per_K": {"best conducting": {"900 K": 362}, "second": {"900 K": -659}, "third": {"900 K": -484}}, "undoped_conductivity_over_relaxation_time_1e18_per_ohm_m_s": {"900 K": 0.004}, "undoped_conductivity_over_relaxation_time_by_axis_1e18_per_ohm_m_s": {"best conducting": {"900 K": 0.0076}, "second": {"900 K": 0.003}, "third": {"900 K": 0.0014}}, "undoped_carriers_of_each_sign_per_cm3": {"900 K": 1.6e+17}, "fermi_level_below_the_valence_band_top_eV": {"300 K": [-0.14, -0.08, -0.02, 0.07], "600 K": [-0.34, -0.22, -0.1, 0.04], "900 K": [-0.55, -0.38, -0.2, 0.0]}, "conductivity_mass_in_electron_masses": {"300 K": [1.6, 1.6, 1.7, 1.9], "600 K": [2.0, 2.0, 2.0, 2.2], "900 K": [2.3, 2.3, 2.3, 2.5]}, "seebeck_mass_in_electron_masses": {"300 K": [4.3, 4.3, 4.3, 4.2], "600 K": [3.9, 3.9, 3.8, 3.6], "900 K": [3.3, 3.3, 3.2, 3.0]}, "highest_power_factor_over_relaxation_time_1e10_W_per_m_K2_s": {"300 K": 21, "600 K": 36, "900 K": 42}, "doping_at_that_power_factor_per_cm3": {"300 K": 5e+20, "600 K": 9e+20, "900 K": 1e+21}, "seebeck_coefficient_at_that_power_factor_microvolt_per_K": {"300 K": 160, "600 K": 177, "900 K": 193}, "gap_of_these_bands_eV": 1.36}, "ground_state": {"method": "r²SCAN+rVV10", "program": "dft", "energy_above_hull_meV_per_atom": 81, "magnetic_order": "none"}, "notes_on_the_results": {"notes": ["The undoped crystal's own electrons and holes change the coefficient by 10 μV/K or more up to 10¹⁸ per cm³ at 900 K, and the second set's often at heavier doping and lower temperature too. Those values hang on the gap, and on giving electrons and holes the same relaxation time. r²SCAN usually makes a gap too narrow. HSE06 gives these bands a gap of 2.11 eV.", "The bands have a gap of 1.36 eV, against a gap of 1.36 eV without spin–orbit coupling.", "Within 0.3 eV of their top, the valence bands have maxima at a point near k = (0.44, 0.13, −0.32) (2 valleys). Here k is in the reciprocal axes of the conventional cell. Valleys with a barrier of under 15 meV between them count as one.", "The undoped values hang on the gap, and the coefficient above all on the assumption that electrons and holes have the same relaxation time. At 900 K the two sets disagree even in its sign, so the bands alone don't settle it. At 300 and 600 K the gap is too wide for the sums to give them.", "The values without an axis are for grains of all orientations side by side. In so low a symmetry the axes are the conductivity's principal ones, which are found anew at each doping and temperature. It can conduct under 5% as well along the third as it does at best, so the coefficient there is of little use, and a few carriers of the other sign can set it.", "The highest power factor is sought among the dopings of 10¹⁷ to 10²¹ per cm³ that give the coefficient the carriers' own sign, and leave the Fermi level within 0.5 eV of the gap. At 900 K it is still rising at one of those limits.", "The remaining notes are on the crystal's structure and ground state.", "The crystal lies 81 meV per atom above another structure of this formula, one from our own calculations in space group C2/m."]}, "run_times": {"this_property": ["r²SCAN single point (12 atoms, 36 k-points): 8 s on 4 vCPUs (AMD EPYC).", "r²SCAN single point (12 atoms, 160 k-points): 8 s on 16 vCPUs (AMD EPYC).", "r²SCAN single point with band energies, 3 runs (12 atoms, 36 k-points): from 7 s (bands at 60 k-points) to 10 s (bands at 155 k-points) on 16 vCPUs (AMD EPYC), summing to 25 s.", "r²SCAN+SOC single point with band energies, 3 runs (12 atoms, 36 k-points): from 35 s (bands at 200 k-points) to 65 s (bands at 304 k-points) on 16 vCPUs (Intel Xeon), summing to 2.3 min.", "BoltzTraP2, band interpolation and Boltzmann transport (12 atoms, 11 bands, 546 irreducible k-points): 12 s on 4 vCPUs (Intel Xeon).", "BoltzTraP2, band interpolation and search for valleys (12 atoms, 11 bands, 546 irreducible k-points): 7 s on 4 vCPUs (AMD EPYC).", "Together these used 47 vCPU-minutes."]}}